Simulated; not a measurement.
{"film": "amorphous GeSe", "guest": "Re", "method": "Plane-wave PAW DFT in our DFT code, at Γ, in fixed periodic cells with one added atom of the guest. Many starts were proposed by a learned potential, and r²SCAN found every structure here, with a cutoff of 330 eV, coarse grids and a held total spin. Energies are single points at those structures, with a free spin and the program's search for lower electronic states, in r²SCAN, r²SCAN+rVV10 and PBEsol at 570 eV, and in HSE06 and DD-PBE0 at 510 eV. (The cutoffs are smooth, and the program's warnings quote their upper ends, 10% higher.) Another method may prefer another site, spin or path than r²SCAN's. DD-PBE0 is PBE0 with 1/ε∞ of exact exchange, here 0.11. A full shell with a wide gap was tested for a magnetic state only in r²SCAN. There is no spin–orbit coupling, and no thermal or zero-point term. A cell's highest filled and lowest empty Kohn–Sham levels are given where they lie at the guest, shifted for its images, which can put them outside the gap.", "cells": "The film is modelled by 6 periodic cells, with no surface, which were chosen from 10 for a low energy and a wide gap. First a learned NEP potential quenched them from the melt at a median rate of about 0.5 K/ps under 0.3 GPa, and the learned PET-MAD-S 1.6 annealed those. r²SCAN, in an earlier build of our DFT code, then aged each by keeping whichever of over 100 local disturbances lowered it, and r²SCAN+rVV10 relaxed it to zero stress. This record uses 2 of them.", "check_against_measurements": "We found no measured energy of solution or charge level to check these against. In As₂Se₃, cells with Cu, Ag or Au are stablest at −1 at mid-gap, while tracers of all three drift as about +1 in the real glass. In HSE06, +1 lies under 0.1 eV higher (4% of the gap or less). The guest's Bader charge is nearly the same at both, so the glass holds the two further electrons. Ten ions' bonds in silica, two silicate glasses and As₂Se₃ were a mean of 3.7% from those in X-ray absorption, and mostly too long, which missed our mark of 3%. The measured ions have compensating charges nearby, which these lack, and six are in a glass of another composition.", "known_errors": "Cells scatter by a median 0.14 eV, and in 10 trials another seed's first search moved the stablest energy by a mean of 0.15 eV (each about 6% of a typical one), and at worst by 0.65 eV. In cells four times as large, 9 energies at charge +1 moved by a mean of 0.02 eV (about 1%), 16 at +2 by 0.10 eV (2%), and 10 at higher charges by 0.25 eV (5%), and at worst by 0.53 eV. About a tenth of charged sites have a potential that is centred away from the guest, and can be further off. VASP's r²SCAN, at the same structures, differed from 21 energies of solution by a mean of 0.04 eV (1.5%). A search twice as hard found a site over 0.1 eV lower for 16 of 81 charges, and ended that much higher for 3. Real films have rarer and deeper sites, and other defects, than a few small cells do, and their density may differ.", "film_alone": {"atoms_in_a_cell": {"Ge": 52, "Se": 52}, "density_g_per_cm3": 4.72, "r²SCAN_permittivity_at_Γ_as_a_median_of_three_cells": {"static": 15.19, "optical": 8.98}, "gap_at_Γ_eV": {"r²SCAN": 0.98, "r²SCAN+rVV10": 0.97, "PBEsol": 0.78, "HSE06": 1.33, "DD-PBE0": 1.3}}, "definitions": "An energy of solution is that of moving one atom from its own crystal (hcp Re, relaxed in each semilocal method on a dense mesh), or from the vacuum, to the lowest site found in a cell. Any electrons go to or from the middle of that method's gap. A real contact sets another Fermi level, and each eV higher adds the charge × 1 eV, so a negative energy needn't mean that the metal dissolves. A charge is the whole cell's, and needn't be the guest's oxidation state. Its images are corrected by Kumagai and Oba's scheme. Charges from 0 to +6 were tried. A learned potential relaxed over 100 starts in a cell, in its voids and its bonds, and at each charge r²SCAN relaxed the lowest few and some others. The guest replaces no atom, so a slow reaction with the film could end lower. A charge has values only if r²SCAN leaves no loose electron, hole or spin in the film in at least half of the cells, though the film's own bonds may take up or give a pair of electrons. A level under 0 or over the gap lies in a band. Two of the film's atoms count as bonded up to 0.33 Å over their covalent radii's sum, unless both are Si, Ge, B or P and they share two or more N, O or C neighbours. A bond is listed as broken or made only if their distance also changes by over 0.5 Å, and a metal's contacts with metals, Si or Ge aren't listed.", "stablest_charge_at_mid-gap": {"r²SCAN": "+1", "r²SCAN+rVV10": "+1", "PBEsol": "+1", "HSE06": "+1", "DD-PBE0": "+1"}, "its_mean_energy_of_solution_eV": {"from_its_crystal": {"r²SCAN": 0.92, "r²SCAN+rVV10": 0.94, "PBEsol": 0.79}, "from_the_free_atom": {"r²SCAN": -6.58, "r²SCAN+rVV10": -7.02, "PBEsol": -8.0, "HSE06": -6.06, "DD-PBE0": -6.45}}, "references'_moments_μB": {"the_free_atom": 5.0}, "mean_charge_levels_over_the_valence_edge_eV": {"r²SCAN": {"+6/+5": -0.66, "+5/+3": -0.26, "+3/+1": -0.02, "+1/0": 0.69}, "r²SCAN+rVV10": {"+6/+5": -0.66, "+5/+3": -0.27, "+3/+1": -0.02, "+1/0": 0.68}, "PBEsol": {"+6/+5": -0.69, "+5/+3": -0.2, "+3/+1": -0.09, "+1/0": 0.58}, "HSE06": {"+6/+5": -0.55, "+5/+3": -0.01, "+3/+1": 0.17, "+1/0": 0.95}, "DD-PBE0": {"+6/+5": -0.5, "+5/+3": 0.03, "+3/+1": 0.16, "+1/0": 0.88}}, "methods_agree_on": {"the_stablest_charge": true, "the_sign_from_its_crystal": true, "the_sign_from_the_free_atom": true}, "by_charge": {"0": {"mean_from_its_crystal_eV": {"r²SCAN": 1.12, "r²SCAN+rVV10": 1.14, "PBEsol": 0.98}, "mean_from_the_free_atom_eV": {"r²SCAN": -6.38, "r²SCAN+rVV10": -6.82, "PBEsol": -7.81, "HSE06": -5.78, "DD-PBE0": -6.22}, "r²SCAN_lowest_sites": {"cell 1": {"from_its_crystal_eV": 1.29, "film's_bonds_changed": {"broken": {"Ge–Ge": 1}}, "neighbours_Å": "Ge 2.38, Ge 2.45, Ge 2.45, Se 2.52, Se 2.55, Se 2.55", "guest's_Bader_charge_e": 0.23, "cell's_moment_μB": 1.0, "guest's_Hirshfeld_moment_μB": 0.31, "atoms_within_3.6_Å_of_the_guest_xyz": "Ge -1.33 1.97 -0.04; Ge -1.90 -1.50 0.38; Ge 1.98 1.45 0.16; Se 0.15 0.14 2.51; Se 1.33 -2.16 -0.24; Se 0.22 -0.01 -2.54; Ge -0.26 2.49 -2.57"}, "cell 2": {"from_its_crystal_eV": 0.95, "film's_bonds_changed": {"broken": {"Ge–Se": 2}, "made": {"Ge–Se": 1}}, "neighbours_Å": "Ge 2.40, Ge 2.51, Ge 2.53, Se 2.56, Se 2.57, Se 2.60, Ge 2.63", "guest's_Bader_charge_e": 0.3, "cell's_moment_μB": 1.0, "guest's_Hirshfeld_moment_μB": 0.19, "atoms_within_3.6_Å_of_the_guest_xyz": "Ge 1.63 1.29 -1.20; Ge -0.46 -0.53 -2.41; Ge -0.70 2.43 0.15; Se -2.55 -0.14 -0.20; Se -0.07 0.08 2.57; Se 2.34 -1.10 0.33; Ge -0.30 -2.51 0.73; Ge 2.16 -0.70 2.64"}}}, "+1": {"mean_from_its_crystal_eV": {"r²SCAN": 0.92, "r²SCAN+rVV10": 0.94, "PBEsol": 0.79}, "mean_from_the_free_atom_eV": {"r²SCAN": -6.58, "r²SCAN+rVV10": -7.02, "PBEsol": -8.0, "HSE06": -6.06, "DD-PBE0": -6.45}, "r²SCAN_lowest_sites": {"cell 1": {"from_its_crystal_eV": 1.06, "charge_correction_in_that_eV": 0.06, "film's_bonds_changed": {"broken": {"Ge–Ge": 1}}, "neighbours_Å": "Ge 2.32, Ge 2.46, Ge 2.48, Se 2.53, Se 2.54, Se 2.55", "guest's_Bader_charge_e": 0.28, "cell's_moment_μB": 0, "highest_filled_level": {"over_the_film's_valence_edge_eV": -0.13, "share_on_the_guest": 0.35}, "atoms_within_3.6_Å_of_the_guest_xyz": "Ge -1.10 2.04 0.13; Ge -1.92 -1.50 0.37; Ge 2.01 1.44 0.17; Se 0.19 -0.02 -2.52; Se 1.33 -2.15 -0.21; Se 0.16 0.09 2.55; Ge -0.30 2.47 -2.59"}, "cell 2": {"from_its_crystal_eV": 0.78, "charge_correction_in_that_eV": 0.05, "film's_bonds_changed": {"broken": {"Ge–Se": 2}, "made": {"Ge–Se": 1, "Ge–Ge": 1}}, "neighbours_Å": "Ge 2.37, Ge 2.52, Se 2.55, Ge 2.56, Se 2.57, Se 2.57, Ge 2.65", "guest's_Bader_charge_e": 0.34, "cell's_moment_μB": 0, "atoms_within_3.6_Å_of_the_guest_xyz": "Ge 1.55 1.22 -1.33; Ge -0.52 -0.59 -2.40; Se -2.54 -0.16 -0.16; Ge -0.71 2.45 0.18; Se 2.28 -1.12 0.37; Se -0.10 0.11 2.57; Ge -0.35 -2.51 0.78; Ge 2.13 -0.69 2.68"}}}, "+2": {"mean_from_its_crystal_eV": {"r²SCAN": 1.45, "r²SCAN+rVV10": 1.47, "PBEsol": 1.39}, "mean_from_the_free_atom_eV": {"r²SCAN": -6.05, "r²SCAN+rVV10": -6.49, "PBEsol": -7.4, "HSE06": -5.5, "DD-PBE0": -5.9}, "r²SCAN_lowest_sites": {"cell 1": {"from_its_crystal_eV": 1.58, "charge_correction_in_that_eV": 0.27, "film's_bonds_changed": {"broken": {"Ge–Ge": 1, "Ge–Se": 1}}, "neighbours_Å": "Ge 2.33, Ge 2.51, Se 2.51, Se 2.52, Ge 2.56, Se 2.56", "guest's_Bader_charge_e": 0.39, "cell's_moment_μB": 1.0, "guest's_Hirshfeld_moment_μB": 0.7, "lowest_empty_level": {"over_the_film's_valence_edge_eV": 0.08, "share_on_the_guest": 0.41}, "atoms_within_3.6_Å_of_the_guest_xyz": "Ge -1.06 2.07 0.06; Ge -1.95 -1.52 0.42; Se 0.16 0.10 2.50; Se 0.26 0.00 -2.50; Ge 2.08 1.48 0.20; Se 1.33 -2.18 -0.21"}, "cell 2": {"from_its_crystal_eV": 1.32, "charge_correction_in_that_eV": 0.3, "film's_bonds_changed": {"broken": {"Ge–Ge": 1}, "made": {"Ge–Se": 1}}, "neighbours_Å": "Ge 2.47, Ge 2.54, Se 2.58, Ge 2.58, Se 2.59, Se 2.59, Ge 2.60, Se 2.66", "guest's_Bader_charge_e": 0.39, "cell's_moment_μB": 1.0, "guest's_Hirshfeld_moment_μB": 0.13, "atoms_within_3.6_Å_of_the_guest_xyz": "Ge -0.19 -1.95 -1.52; Ge 2.24 0.96 0.72; Se -1.96 -1.21 1.16; Ge -1.87 0.91 -1.53; Se -0.82 2.46 0.01; Se 1.70 0.91 -1.74; Ge 0.09 0.12 2.60; Se 1.64 -2.09 0.17"}}}, "+3": {"mean_from_its_crystal_eV": {"r²SCAN": 1.94, "r²SCAN+rVV10": 1.97, "PBEsol": 1.74}, "mean_from_the_free_atom_eV": {"r²SCAN": -5.56, "r²SCAN+rVV10": -5.99, "PBEsol": -7.04, "HSE06": -5.08, "DD-PBE0": -5.47}, "r²SCAN_lowest_sites": {"cell 1": {"from_its_crystal_eV": 2.12, "charge_correction_in_that_eV": 0.57, "film's_bonds_changed": {"broken": {"Ge–Ge": 1, "Ge–Se": 1}, "made": {"Ge–Se": 2}}, "neighbours_Å": "Ge 2.39, Ge 2.49, Ge 2.58, Ge 2.60, Se 2.64, Se 2.65, Se 2.68", "guest's_Bader_charge_e": 0.29, "cell's_moment_μB": 0, "atoms_within_3.6_Å_of_the_guest_xyz": "Ge -1.43 1.87 0.41; Ge 2.09 1.31 0.40; Ge -1.87 -1.69 0.55; Ge 0.04 1.34 -2.22; Se 0.11 0.01 2.64; Se 1.42 -2.23 0.13; Se 0.33 -1.00 -2.46"}, "cell 2": {"from_its_crystal_eV": 1.77, "charge_correction_in_that_eV": 0.55, "film's_bonds_changed": {"broken": {"Ge–Se": 2}, "made": {"Ge–Se": 2}}, "neighbours_Å": "Ge 2.44, Ge 2.47, Ge 2.53, Se 2.56, Se 2.62, Se 2.65, Se 2.68", "guest's_Bader_charge_e": 0.41, "cell's_moment_μB": 0, "atoms_within_3.6_Å_of_the_guest_xyz": "Ge 1.57 1.36 1.29; Ge -0.29 1.96 -1.48; Ge 1.16 -0.31 -2.22; Se -2.18 -1.02 -0.89; Se 1.25 -2.29 -0.27; Se -0.27 -1.14 2.38; Se -1.46 1.83 1.30; Ge 1.90 -2.03 2.06"}}}, "+4": {"mean_from_its_crystal_eV": {"r²SCAN": 2.74, "r²SCAN+rVV10": 2.77, "PBEsol": 2.49}, "mean_from_the_free_atom_eV": {"r²SCAN": -4.76, "r²SCAN+rVV10": -5.19, "PBEsol": -6.3, "HSE06": -4.22, "DD-PBE0": -4.66}, "r²SCAN_lowest_sites": {"cell 1": {"from_its_crystal_eV": 2.94, "charge_correction_in_that_eV": 0.89, "film's_bonds_changed": {"broken": {"Ge–Ge": 1, "Ge–Se": 2}, "made": {"Ge–Se": 2}}, "neighbours_Å": "Ge 2.39, Ge 2.49, Ge 2.58, Ge 2.60, Se 2.63, Se 2.65, Se 2.67", "guest's_Bader_charge_e": 0.3, "cell's_moment_μB": 1.0, "guest's_Hirshfeld_moment_μB": 0.01, "atoms_within_3.6_Å_of_the_guest_xyz": "Ge -1.41 1.88 0.41; Ge 2.08 1.33 0.38; Ge -1.87 -1.70 0.54; Ge 0.05 1.36 -2.22; Se 0.11 0.00 2.63; Se 1.43 -2.23 0.13; Se 0.34 -0.99 -2.46"}, "cell 2": {"from_its_crystal_eV": 2.55, "charge_correction_in_that_eV": 1.02, "film's_bonds_changed": {"broken": {"Ge–Se": 2}, "made": {"Ge–Se": 2}}, "neighbours_Å": "Se 2.49, Ge 2.51, Ge 2.52, Ge 2.55, Se 2.61, Se 2.65, Se 2.66", "guest's_Bader_charge_e": 0.5, "cell's_moment_μB": 1.0, "guest's_Hirshfeld_moment_μB": 0.46, "lowest_empty_level": {"over_the_film's_valence_edge_eV": -0.34, "share_on_the_guest": 0.27}, "atoms_within_3.6_Å_of_the_guest_xyz": "Se -2.10 -1.01 -0.89; Ge 1.60 1.42 1.31; Ge -0.26 2.00 -1.51; Ge 1.18 -0.30 -2.24; Se -0.21 -1.09 2.36; Se 1.31 -2.29 -0.29; Se -1.41 1.85 1.29; Ge 1.97 -2.01 2.04"}}}, "+5": {"mean_from_its_crystal_eV": {"r²SCAN": 3.45, "r²SCAN+rVV10": 3.48, "PBEsol": 2.93}, "mean_from_the_free_atom_eV": {"r²SCAN": -4.05, "r²SCAN+rVV10": -4.48, "PBEsol": -5.86, "HSE06": -3.72, "DD-PBE0": -4.21}, "r²SCAN_lowest_sites": {"cell 1": {"from_its_crystal_eV": 3.61, "charge_correction_in_that_eV": 1.33, "film's_bonds_changed": {"broken": {"Ge–Se": 5, "Ge–Ge": 2}, "made": {"Ge–Se": 9}}, "neighbours_Å": "Ge 2.37, Ge 2.46, Ge 2.55, Se 2.58, Se 2.62, Se 2.64, Se 2.68", "guest's_Bader_charge_e": 0.4, "cell's_moment_μB": 0, "highest_filled_level": {"over_the_film's_valence_edge_eV": -0.77, "share_on_the_guest": 0.32}, "atoms_within_3.6_Å_of_the_guest_xyz": "Ge -2.13 -0.11 1.01; Ge -0.37 -0.53 -2.37; Ge -0.57 2.06 -1.39; Se 0.77 -1.08 2.22; Se 1.16 2.08 1.08; Se 2.49 -0.80 -0.41; Se -0.51 -2.45 -0.97; Ge 2.89 0.33 1.87; Ge 1.77 2.73 -1.19"}, "cell 2": {"from_its_crystal_eV": 3.3, "charge_correction_in_that_eV": 1.64, "film's_bonds_changed": {"broken": {"Ge–Se": 10, "Ge–Ge": 1}, "made": {"Ge–Se": 8}}, "neighbours_Å": "Se 2.41, Ge 2.46, Se 2.47, Ge 2.53, Se 2.59, Se 2.61, Ge 2.83", "guest's_Bader_charge_e": 0.57, "cell's_moment_μB": 0, "highest_filled_level": {"over_the_film's_valence_edge_eV": -0.76, "share_on_the_guest": 0.36}, "atoms_within_3.6_Å_of_the_guest_xyz": "Se 1.00 1.91 -1.08; Ge -0.07 -1.26 -2.11; Se -2.42 0.16 0.47; Ge 2.45 -0.51 0.41; Se 0.01 -2.45 0.84; Se 0.04 0.66 2.53; Ge -1.03 1.38 -2.25; Ge -0.84 -1.49 2.86"}}}, "+6": {"mean_from_its_crystal_eV": {"r²SCAN": 4.6, "r²SCAN+rVV10": 4.63, "PBEsol": 4.01}, "mean_from_the_free_atom_eV": {"r²SCAN": -2.9, "r²SCAN+rVV10": -3.33, "PBEsol": -4.77, "HSE06": -2.51, "DD-PBE0": -3.06}, "r²SCAN_lowest_sites": {"cell 1": {"from_its_crystal_eV": 4.79, "charge_correction_in_that_eV": 2.13, "film's_bonds_changed": {"broken": {"Ge–Se": 5, "Ge–Ge": 2}, "made": {"Ge–Se": 9}}, "neighbours_Å": "Ge 2.42, Ge 2.52, Se 2.56, Se 2.56, Se 2.60, Ge 2.61, Se 2.68", "guest's_Bader_charge_e": 0.49, "cell's_moment_μB": 1.0, "guest's_Hirshfeld_moment_μB": 0.57, "lowest_empty_level": {"over_the_film's_valence_edge_eV": -0.62, "share_on_the_guest": 0.37}, "atoms_within_3.6_Å_of_the_guest_xyz": "Ge -2.19 -0.11 1.02; Ge -0.36 -0.50 -2.44; Se 1.04 2.06 1.11; Se 0.67 -1.15 2.19; Se 2.42 -0.81 -0.48; Ge -0.59 2.09 -1.45; Se -0.56 -2.41 -1.03; Ge 2.73 0.26 1.84; Ge 1.73 2.75 -1.15"}, "cell 2": {"from_its_crystal_eV": 4.41, "charge_correction_in_that_eV": 2.48, "film's_bonds_changed": {"broken": {"Ge–Se": 10, "Ge–Ge": 1}, "made": {"Ge–Se": 7}}, "neighbours_Å": "Se 2.36, Se 2.49, Ge 2.53, Se 2.57, Se 2.58, Ge 2.59, Ge 2.82", "guest's_Bader_charge_e": 0.66, "cell's_moment_μB": 1.0, "guest's_Hirshfeld_moment_μB": 0.61, "lowest_empty_level": {"over_the_film's_valence_edge_eV": -0.63, "share_on_the_guest": 0.4}, "atoms_within_3.6_Å_of_the_guest_xyz": "Se 0.96 1.86 -1.09; Se -2.44 0.20 0.44; Ge -0.02 -1.26 -2.19; Se 0.03 -2.43 0.82; Se -0.03 0.68 2.48; Ge 2.51 -0.53 0.38; Ge -1.20 1.32 -2.19; Ge -0.84 -1.51 2.86"}}}}, "doubts": ["Some of these results are doubtful; see the notes after them."], "notes_on_the_results": {"doubts": ["At charge 0 in cell 2, the program questions the state or energy in DD-PBE0 (gap_may_close).", "At charge +2 in cell 2, in r²SCAN, r²SCAN+rVV10, PBEsol, HSE06 and DD-PBE0, a hole lies in the film, or in a new bond between its anions.", "At charge +2 in cell 2, the program questions the state or energy in DD-PBE0 (gap_may_close).", "At charge +4 in cell 1, in r²SCAN, r²SCAN+rVV10, PBEsol, HSE06 and DD-PBE0, a hole lies in the film, or in a new bond between its anions."]}, "run_times": ["the guest's starting places, by geometry alone, 2 runs: 10 s each on 4 vCPUs (AMD EPYC 9755).", "relaxations with a learned potential, and not DFT, 28 runs (105 atoms): 2 to 20 s each on one shared H100.", "relaxations at each charge, in r²SCAN at the searches' cutoff, in our DFT code, 2 runs (105 atoms): 426 to 574 s each on one H100.", "single points in r²SCAN, then r²SCAN+rVV10, then PBEsol, with the search for lower states, in our DFT code, 16 runs (104 to 105 atoms): 242 to 1,747 s each on 8 vCPUs (AMD EPYC, AMD EPYC 9755).", "single points in HSE06, then DD-PBE0, with the search for lower states, in our DFT code, 2 runs (104 atoms): 42 to 49 s each on one H200.", "single points in HSE06, then DD-PBE0, with the search for lower states, in our DFT code, 14 runs (105 atoms): 40 to 79 s each on one H100.", "relaxations of the film with the guest taken out, in r²SCAN at the searches' cutoff, in our DFT code, 2 runs (104 atoms): 2,144 to 2,322 s each on 4 vCPUs (AMD EPYC 9755).", "single points in r²SCAN, with the search for lower states, in our DFT code, 2 runs (104 atoms): 631 to 738 s each on 8 vCPUs (AMD EPYC 9755).", "the free atom in r²SCAN, in our DFT code (1 atoms): 25 s on 8 vCPUs (AMD EPYC).", "the free atom in r²SCAN+rVV10, in our DFT code (1 atoms): 38 s on 8 vCPUs (AMD EPYC).", "the free atom in PBEsol, in our DFT code (1 atoms): 18 s on 8 vCPUs (AMD EPYC).", "the free atom in HSE06, in our DFT code (1 atoms): 29 s on 8 vCPUs (AMD EPYC).", "the free atom in DD-PBE0, in our DFT code (1 atoms): 33 s on 8 vCPUs (AMD EPYC 9755).", "the guest's own crystal, relaxed in r²SCAN, in our DFT code (2 atoms): 18 s on 8 vCPUs (AMD EPYC).", "the guest's own crystal, relaxed in r²SCAN+rVV10, in our DFT code (2 atoms): 19 s on 8 vCPUs (AMD EPYC).", "the guest's own crystal, relaxed in PBEsol, in our DFT code (2 atoms): 13 s on 8 vCPUs (AMD EPYC)."]}